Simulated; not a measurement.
{"material": "amorphous SiO₂/largely crystalline HfO₂ with an oxide layer of 50% Lu and 50% Tl", "family": "dipole layers between amorphous silica and largely crystalline hafnia", "design": {"dopant": "Tl", "codopant": "Lu", "share": 50}, "added_cations_1e14_per_cm2": {"Lu": 3.63, "Tl": 3.63}, "method": "Learned potentials made this structure. NEP89 quenched the two films, and PET-MAD relaxed them, and then, with every mass set to 25 u, melted the middle of the stack at 5000 K, held it at 3200 K for 4.5 ps, cooled it to 1400 K in 9 ps and then to 100 K, and relaxed it. r²SCAN at 500 eV (PAW, Γ point, dipole correction) then relaxed it for up to 12 steps, towards 0.12 eV/Å. Atoms tagged 0 stayed where the potentials put them, and those tagged 2 moved as one body. The undoped stacks' and crystalline oxides' values were calculated beforehand in the DFT code, with the same PAW files. A threshold shift is the vacuum step of a blank, which is the same stack with a layer of HfO₂, less this stack's.", "check_against_measurements": "This method missed its check: for six elements, differences between mean shifts were 0.32 V off, where 0.25 was allowed and predicting no change gives 0.44. That supports a large change's direction, and not its size. The other quantities are unchecked. No measured shift was compared for Lu. No measured shift was compared for Tl.", "limits": "There is no silicon channel, gate metal or fixed charge, and the layer was put at the interface by hand. The potentials have no explicit long-range electrostatics. PET-MAD's energies favour large dipoles more than r²SCAN's do, so it probably exaggerates differences between layers. The slab's free faces can set its gap. The melt's height is fixed by an assumed volume for each oxide, which the added thickness mostly repeats.", "note": "This is one small glass. Its step scatters from glass to glass by 0.6 to 1.2 V, depending on the layer, so only the mean of many is a prediction. A state's shares are as the DFT code divides it among the atoms, and another division would give other shares.", "zero_of_the_shifts": "The blank only adds HfO₂ to HfO₂, which should shift nothing, yet its vacuum step lies 0.26 ± 0.05 V from that of the stack with no layer, for an unknown cause. So the zero of these shifts is unsure by about that much, and those from the blank were mostly more negative than the measured ones.", "threshold_shift_of_all_cells_V": {"mean": -0.734, "standard_error": 0.084, "cells": 125, "mean_from_the_stack_with_no_layer": -0.454}, "r2SCAN": {"vacuum_step_hafnia_less_silica_eV": -0.399, "slab_gap_eV": 3.417, "highest_filled_state_shares": {"O": 0.63, "Si": 0.01, "Hf": 0.01, "Lu": 0.06, "Tl": 0.3}, "lowest_empty_state_shares": {"O": 0.34, "Si": 0.02, "Hf": 0.06, "Lu": 0.02, "Tl": 0.56}, "threshold_shift_V": -0.599, "largest_force_left_eV_per_angstrom": 0.116, "dopants": {"Lu": {"effective_coordination_number": 5.1, "oxygen_bond_angstrom": 2.188, "share_of_its_oxygens_on_Si": 0.22, "share_of_its_oxygens_on_Hf": 0.72}, "Tl": {"effective_coordination_number": 2.76, "oxygen_bond_angstrom": 2.571, "share_of_its_oxygens_on_Si": 0.18, "share_of_its_oxygens_on_Hf": 0.73}}, "Si_O_Si_bridges": 46, "oxygens_on_one_Si": 4, "O_O_bonds": 0}, "structure_from_the_learned_potentials": {"cell_angstrom": [10.5, 10.5, 29.0], "elements": "O O Si Si Si Si O Si O O O Si O O O O O O O O Si Si Si Si O O O O O O O Si O O O O O O Si O Si O O O Si Si Si Si O O Si Si Si O O O Si O O O O O O Si Si Si O O O O O O Hf O O O Hf O Hf O O Hf Hf O Hf O O O O Hf O Hf Hf O O O O O O O O O O O O O O O O Hf O O Hf Hf O Hf O O O O Hf Hf Hf O Hf Hf Hf Hf O O O O O O Hf O O O O Hf Hf O O Hf O Lu O Lu O Tl Lu Tl O Lu O O Tl O O Tl", "tags": "0100001111100111010100100100001000100110110110111110111110110001001100001121112222212221222111221122212121111112122221121212122112112221121121211111111111111111", "positions_angstrom": [[1.488, 1.186, 6.899], [3.405, 1.471, 9.686], [5.208, 3.607, 6.243], [2.001, 6.512, 8.464], [0.108, 1.765, 7.593], [2.524, 10.424, 6.673], [9.514, 2.682, 11.126], [5.901, 1.225, 13.602], [2.991, 3.37, 11.389], [3.432, 0.753, 12.148], [6.397, 2.187, 12.309], [10.142, 4.735, 7.893], [2.964, 9.984, 8.192], [9.412, 0.039, 10.422], [4.739, 9.809, 10.323], [7.163, 1.048, 14.585], [0.076, 7.246, 5.099], [9.662, 7.918, 9.962], [6.92, 10.474, 6.111], [5.937, 7.883, 15.52], [5.449, 0.636, 6.445], [6.545, 5.991, 6.384], [3.906, 4.721, 11.364], [3.738, 6.014, 6.108], [5.057, 3.62, 7.859], [6.414, 3.686, 9.989], [7.717, 6.801, 5.628], [5.443, 2.107, 5.766], [2.614, 6.814, 5.275], [1.752, 9.341, 5.741], [2.36, 7.207, 9.875], [5.653, 4.68, 8.922], [9.348, 0.839, 7.084], [1.266, 7.563, 7.467], [7.466, 8.836, 10.973], [9.539, 5.99, 7.072], [3.376, 6.123, 7.693], [3.383, 8.57, 12.097], [9.196, 4.235, 10.75], [9.103, 8.836, 6.214], [4.306, 9.91, 11.897], [0.371, 1.787, 9.136], [10.342, 3.314, 7.113], [4.655, 1.788, 14.445], [6.518, 3.643, 11.622], [9.23, 7.217, 6.028], [2.729, 1.778, 11.127], [7.526, 8.063, 12.47], [4.438, 5.207, 9.905], [9.094, 4.384, 9.127], [10.298, 1.394, 10.565], [4.172, 0.146, 9.07], [2.5, 7.352, 11.488], [7.926, 4.452, 11.776], [10.284, 5.402, 11.091], [0.954, 7.566, 11.966], [10.064, 7.006, 11.287], [7.96, 9.428, 8.308], [1.174, 1.322, 11.414], [6.273, 7.152, 12.792], [6.523, 4.466, 5.817], [3.907, 4.44, 5.68], [3.986, 0.092, 5.925], [8.582, 9.195, 9.855], [1.427, 7.761, 5.851], [8.323, 10.082, 6.882], [5.251, 4.484, 12.283], [3.106, 5.949, 12.058], [5.176, 6.732, 5.917], [1.083, 5.178, 8.504], [6.45, 5.825, 8.035], [5.37, 0.556, 8.065], [7.517, 1.956, 19.719], [8.906, 7.149, 12.363], [7.534, 4.338, 22.079], [0.58, 0.528, 18.249], [5.853, 9.803, 18.624], [9.357, 5.73, 20.247], [7.535, 8.119, 23.458], [0.539, 6.873, 21.876], [4.034, 4.344, 22.088], [5.785, 5.455, 22.362], [4.033, 8.122, 23.463], [9.295, 8.224, 19.877], [5.785, 0.211, 22.37], [0.534, 4.343, 22.088], [9.284, 1.574, 23.85], [5.458, 10.236, 16.538], [2.283, 1.578, 23.858], [4.034, 2.874, 23.482], [5.785, 1.576, 23.848], [0.561, 7.135, 19.738], [7.514, 7.13, 19.706], [4.016, 0.457, 18.469], [2.285, 9.271, 23.894], [2.284, 4.023, 23.901], [0.58, 5.754, 18.18], [7.751, 5.808, 18.216], [9.281, 4.019, 23.9], [0.537, 9.597, 22.078], [4.027, 1.625, 21.895], [7.519, 0.539, 18.306], [2.283, 6.828, 23.841], [0.598, 8.496, 18.119], [7.533, 1.621, 21.893], [0.499, 3.25, 18.183], [4.043, 8.37, 18.062], [5.801, 5.768, 20.149], [2.685, 10.051, 16.36], [4.142, 8.544, 16.093], [7.79, 3.248, 18.046], [4.022, 6.873, 21.877], [9.273, 9.719, 18.416], [0.536, 8.121, 23.462], [5.786, 9.266, 23.889], [2.284, 0.216, 22.375], [7.534, 9.593, 22.071], [2.258, 5.701, 20.221], [7.482, 8.579, 18.101], [4.033, 9.598, 22.078], [2.237, 9.733, 18.555], [0.534, 2.874, 23.482], [4.026, 1.947, 19.801], [9.286, 6.824, 23.83], [0.504, 1.861, 19.799], [9.284, 5.454, 22.362], [2.284, 5.461, 22.366], [4.075, 6.989, 19.742], [5.814, 0.544, 20.266], [5.788, 4.02, 23.9], [3.596, 2.974, 17.792], [2.197, 0.478, 20.233], [5.783, 6.826, 23.828], [0.536, 1.626, 21.895], [7.534, 2.872, 23.478], [3.896, 5.634, 18.226], [9.327, 0.492, 20.167], [9.283, 9.264, 23.888], [2.292, 3.043, 20.064], [9.321, 4.464, 18.659], [9.286, 0.21, 22.371], [5.75, 8.268, 19.953], [7.533, 6.867, 21.874], [2.257, 4.41, 18.578], [8.009, 9.071, 13.638], [5.898, 4.593, 18.008], [2.336, 8.23, 19.946], [7.352, 9.622, 15.575], [9.28, 3.041, 20.106], [7.908, 3.462, 15.344], [3.986, 1.329, 16.373], [0.308, 1.359, 15.984], [3.417, 7.023, 15.116], [5.294, 6.176, 14.435], [5.508, 10.195, 12.948], [9.309, 9.888, 16.365], [10.334, 9.638, 13.642], [5.716, 2.999, 19.597], [5.934, 4.708, 15.842], [0.715, 7.192, 15.936]]}, "structure_after_r2SCAN": {"cell_angstrom": [10.5, 10.5, 29.0], "elements": "O O Si Si Si Si O Si O O O Si O O O O O O O O Si Si Si Si O O O O O O O Si O O O O O O Si O Si O O O Si Si Si Si O O Si Si Si O O O Si O O O O O O Si Si Si O O O O O O Hf O O O Hf O Hf O O Hf Hf O Hf O O O O Hf O Hf Hf O O O O O O O O O O O O O O O O Hf O O Hf Hf O Hf O O O O Hf Hf Hf O Hf Hf Hf Hf O O O O O O Hf O O O O Hf Hf O O Hf O Lu O Lu O Tl Lu Tl O Lu O O Tl O O Tl", "tags": "0100001111100111010100100100001000100110110110111110111110110001001100001121112222212221222111221122212121111112122221121212122112112221121121211111111111111111", "positions_angstrom": [[1.488, 1.186, 6.899], [3.434, 1.478, 9.694], [5.208, 3.607, 6.243], [2.001, 6.512, 8.464], [0.108, 1.765, 7.593], [2.524, 10.424, 6.673], [9.598, 2.739, 11.155], [6.063, 1.304, 13.413], [3.023, 3.358, 11.428], [3.439, 0.717, 12.144], [6.5, 2.157, 12.051], [10.142, 4.735, 7.893], [2.964, 9.984, 8.192], [9.414, 0.101, 10.388], [4.757, 9.802, 10.301], [7.362, 1.159, 14.33], [0.076, 7.246, 5.099], [9.733, 7.986, 9.961], [6.92, 10.474, 6.111], [5.977, 8.164, 15.419], [5.449, 0.636, 6.445], [6.545, 5.991, 6.384], [3.946, 4.702, 11.378], [3.738, 6.014, 6.108], [5.057, 3.62, 7.859], [6.499, 3.731, 9.921], [7.717, 6.801, 5.628], [5.443, 2.107, 5.766], [2.614, 6.814, 5.275], [1.752, 9.341, 5.741], [2.371, 7.188, 9.88], [5.653, 4.68, 8.922], [9.348, 0.839, 7.084], [1.266, 7.563, 7.467], [7.503, 8.883, 10.943], [9.539, 5.99, 7.072], [3.376, 6.123, 7.693], [3.447, 8.552, 12.072], [9.258, 4.28, 10.756], [9.103, 8.836, 6.214], [4.349, 9.904, 11.878], [0.379, 1.823, 9.128], [10.342, 3.314, 7.113], [4.861, 2.034, 14.178], [6.587, 3.673, 11.544], [9.23, 7.217, 6.028], [2.763, 1.772, 11.139], [7.584, 8.118, 12.428], [4.431, 5.174, 9.9], [9.116, 4.401, 9.135], [10.325, 1.431, 10.562], [4.172, 0.146, 9.07], [2.53, 7.346, 11.495], [7.972, 4.5, 11.746], [10.351, 5.448, 11.07], [0.997, 7.586, 11.987], [10.11, 7.051, 11.285], [7.96, 9.428, 8.308], [1.209, 1.322, 11.386], [6.275, 7.274, 12.713], [6.523, 4.466, 5.817], [3.907, 4.44, 5.68], [3.986, 0.092, 5.925], [8.622, 9.234, 9.842], [1.427, 7.761, 5.851], [8.323, 10.082, 6.882], [5.324, 4.479, 12.232], [3.158, 5.945, 12.07], [5.176, 6.732, 5.917], [1.083, 5.178, 8.504], [6.45, 5.825, 8.035], [5.37, 0.556, 8.065], [7.729, 2.509, 19.452], [8.895, 7.125, 12.297], [7.742, 4.948, 21.803], [0.763, 1.088, 17.986], [6.048, 10.359, 18.375], [9.551, 6.321, 19.964], [7.743, 8.729, 23.182], [0.748, 7.482, 21.601], [4.243, 4.954, 21.813], [5.993, 6.065, 22.086], [4.241, 8.732, 23.188], [9.483, 8.81, 19.592], [5.993, 0.821, 22.095], [0.743, 4.953, 21.812], [9.492, 2.183, 23.575], [5.633, 10.658, 16.282], [2.492, 2.188, 23.582], [4.242, 3.484, 23.206], [5.993, 2.185, 23.572], [0.762, 7.711, 19.473], [7.717, 7.689, 19.421], [4.239, 0.991, 18.216], [2.493, 9.88, 23.619], [2.493, 4.633, 23.625], [0.779, 6.309, 17.921], [7.956, 6.36, 17.929], [9.489, 4.628, 23.624], [0.746, 10.207, 21.802], [4.235, 2.235, 21.619], [7.715, 1.077, 18.039], [2.491, 7.438, 23.566], [0.808, 9.048, 17.855], [7.741, 2.23, 21.617], [0.695, 3.806, 17.906], [4.17, 8.909, 17.828], [6.015, 6.346, 19.873], [2.854, 10.609, 16.125], [4.243, 9.029, 15.869], [8.008, 3.783, 17.782], [4.231, 7.483, 21.602], [9.488, 10.288, 18.152], [0.745, 8.73, 23.187], [5.995, 9.876, 23.614], [2.493, 0.826, 22.1], [7.743, 10.203, 21.796], [2.46, 6.293, 19.941], [7.676, 9.112, 17.786], [4.241, 10.207, 21.802], [2.426, 10.291, 18.31], [0.742, 3.483, 23.207], [4.21, 2.512, 19.528], [9.494, 7.433, 23.554], [0.705, 2.446, 19.529], [9.493, 6.064, 22.086], [2.492, 6.07, 22.091], [4.263, 7.551, 19.477], [6.025, 1.121, 19.996], [5.996, 4.63, 23.625], [3.746, 3.481, 17.55], [2.407, 1.082, 19.947], [5.991, 7.436, 23.553], [0.744, 2.235, 21.62], [7.743, 3.481, 23.203], [4.11, 6.166, 17.976], [9.522, 1.088, 19.888], [9.491, 9.874, 23.612], [2.488, 3.641, 19.822], [9.522, 5.027, 18.399], [9.494, 0.82, 22.095], [5.951, 8.834, 19.675], [7.741, 7.477, 21.598], [2.456, 4.969, 18.319], [8.122, 9.101, 13.585], [6.11, 5.126, 17.81], [2.524, 8.82, 19.716], [7.516, 9.816, 15.486], [9.486, 3.631, 19.85], [7.96, 3.72, 15.118], [4.192, 1.821, 16.14], [0.538, 1.883, 15.706], [3.406, 7.463, 15.04], [5.246, 6.474, 14.378], [5.57, 10.248, 12.895], [9.515, 10.388, 16.101], [10.372, 9.979, 13.613], [5.914, 3.552, 19.332], [5.992, 4.978, 15.656], [0.851, 7.605, 15.703]]}, "run_times": ["melt and quench of 2 cells with the learned potential PET-MAD, 64 runs (160 atoms): 1,968 to 5,215 s each on 4 vCPUs (AMD EPYC, Intel Xeon).", "r²SCAN relaxation, 125 runs (160 atoms): 128 to 1,288 s each on 16 vCPUs (AMD EPYC, Intel Xeon).", "HSE06 single point, 4 runs (160 atoms): 514 to 918 s each on 16 vCPUs (AMD EPYC, Intel Xeon)."]}